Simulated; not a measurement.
{"reaction": "RhCl(cod) → RhCl + cod", "what": "Loss of cod from chloro(1,5-cyclooctadiene)rhodium as a neutral molecule, in the gas", "ligands": {"cod": "1,5-cyclooctadiene"}, "about": "Each species is calculated as one uncharged molecule in vacuum, in its lowest form found, whatever its form in a real solid, liquid or vapour. Molecules are chosen to fill series, and some have never been made.", "series": ["Loss of cod from Rh(cod)Z as a neutral molecule, in the gas"], "method": {"program": "The DFT code, in Gaussian basis sets, with all electrons and scalar relativity (X2C).", "structures": "Shapes, conformers and spins were searched with the learned potential OrbMol-v2. The lowest few of each spin were then relaxed in PBE0-D3(BJ), which also gave the harmonic vibrations. That used x2c-TZVPPall on C and H, and the energies' basis on other atoms.", "energies": "Single points on those structures, each with a search for lower electronic states, in x2c-TZVPPall (quadruple zeta from K on) with added diffuse functions, and with no counterpoise correction. Open shells are unrestricted, and so is a singlet where that lowers it. Each species has the spin that is lowest in ωB97M-V, which is the main method. ωB97M(2) is a double hybrid. Its second-order term can fail badly for a partly filled d shell, above all in the first row.", "CCSD(T)": "On restricted Hartree–Fock orbitals, in x2c-TZVPPall, plus MP2's change on going to x2c-QZVPPall with added diffuse functions. Hf to Hg instead have cc-pwCVTZ-PP and cc-pwCVQZ-PP, with core potentials. The valence is correlated, with any shells just under it, and the rest is frozen. It isn't extrapolated to a complete basis.", "thermal_terms": "An ideal gas at 1 bar, of rigid rotors with PBE0-D3(BJ)'s unscaled harmonic vibrations. The entropy of modes under about 100 cm⁻¹ is damped by Grimme's formula. Only one conformer counts, so entropies and free energies of floppy molecules are rough. All the methods share these terms, and the spin–orbit shift.", "charges_and_bond_orders": "Intrinsic charges and spin populations come from the DFT code's own form of intrinsic atomic orbitals, and bond orders are Wiberg–Mayer indices in similar orbitals.", "spin_orbit_coupling": "Its shift is that of self-consistent two-component PBE0, in a triple-zeta basis with spin–orbit core potentials on heavy atoms. A light degenerate radical has its first-order lowering instead, and a free F, Cl or Br atom has its hydride's shift plus that lowering (an atom's from the DFT code's built-in PBE atom)."}, "check_against_measurements": "This reaction counts as unchecked, as the check had too few cases like it. On 25 measured binding enthalpies of neutral ligands (mostly CO on transition metals, and amines and ethers on group 13), ωB97M-V is off by a mean of 13 kJ/mol (12%), and misses the marks that were set beforehand.", "check_of_the_search": "Of 139 random reactions that were searched again, with 2.5 times the effort and other random starts, 0 of 263 species and 2 of 32 saddles came out over 4 kJ/mol lower. The largest fall in a barrier was 41 kJ/mol (13%). The reaction enthalpies moved by a mean of 0.1 kJ/mol (0.04%). That leaves out 1 whose repeat hadn't ended.", "doubts": ["RhCl has a degenerate ground state, whose spin–orbit lowering (about 14 kJ/mol to first order) is treated only roughly, and may be missed in part or wholly. Every method shares that error.", "Some of these results are doubtful; see the notes after them."], "products_less_reactants": {"enthalpy_at_298_K_kJ_per_mol": {"ωB97M-V": 301.2, "PBE0-D3(BJ)": 331.1, "r²SCAN-D4": 371.0, "ωB97M(2)": 366.5, "CCSD(T)": 364.0}, "agreement": "The 5 values agree on its sign. They span 70 kJ/mol, or 23% of ωB97M-V's.", "its_parts_kJ_per_mol": {"ωB97M-V electronic energy": 309.0, "spin–orbit shift": -3.8, "PBE0-D3(BJ) zero-point energy": -7.6, "heating to 298 K": 3.6}, "PBE0-D3(BJ)_entropy_at_298_K_J_per_mol_K": 189, "ωB97M-V_Gibbs_energy_at_1_bar_kJ_per_mol": {"298 K": 245, "500 K": 206, "700 K": 168}, "D3(BJ)_dispersion's_part_of_PBE0's_value_kJ_per_mol": 18.9}, "the_broken_bond_in_PBE0-D3(BJ)": {"ligand": "cod", "binds": "by 4 of its 4 possible donor atoms", "distances_Å": {"Rh–C": [2.048, 2.052, 2.092, 2.118]}, "sum_of_those_bonds'_orders": 2.27, "ligand's_intrinsic_charge_e": -0.03, "ligand's_Bader_charge_e": 0.07, "electronic_energy_to_part_the_unrelaxed_fragments_kJ_per_mol": 446, "their_relaxation_afterwards_kJ_per_mol": {"the rest": 0, "the ligand": -106}}, "ceilings_on_the_rate": {"method": "A rough ceiling, as no path was searched: the equilibrium constant, times the rate at which the two products would rejoin if every collision of hard spheres 5 Å across did so, and at most kT/h. A barrier to rejoining, a change of spin or the need to line up makes the real rate lower, perhaps by powers of ten. It's the forward rate alone, in the high-pressure limit, so a small molecule at a reactor's pressure can be far slower, and a surface far faster. The rates aren't checked against measurements, and an error of 10 kJ/mol changes one 8-fold at 300 °C. The methods share their entropies, whose error can be tenfold too, and isn't in the spread.", "200 °C": {"log10_of_the_rate_per_s": {"ωB97M-V": -13.6, "PBE0-D3(BJ)": -16.9, "r²SCAN-D4": -21.3, "ωB97M(2)": -20.8, "CCSD(T)": -20.6}, "spread_across_methods_in_powers_of_ten": 7.7, "in_ωB97M-V": {"set_by": "the products' parting", "ΔH_kJ_per_mol": 301, "log10_of_the_prefactor_of_exp(−ΔH/RT)_per_s": 19.5}}, "300 °C": {"log10_of_the_rate_per_s": {"ωB97M-V": -7.9, "PBE0-D3(BJ)": -10.6, "r²SCAN-D4": -14.2, "ωB97M(2)": -13.8, "CCSD(T)": -13.6}, "spread_across_methods_in_powers_of_ten": 6.4, "in_ωB97M-V": {"set_by": "the products' parting", "ΔH_kJ_per_mol": 300, "log10_of_the_prefactor_of_exp(−ΔH/RT)_per_s": 19.5}}, "400 °C": {"log10_of_the_rate_per_s": {"ωB97M-V": -3.8, "PBE0-D3(BJ)": -6.1, "r²SCAN-D4": -9.3, "ωB97M(2)": -8.9, "CCSD(T)": -8.7}, "spread_across_methods_in_powers_of_ten": 5.4, "in_ωB97M-V": {"set_by": "the products' parting", "ΔH_kJ_per_mol": 299, "log10_of_the_prefactor_of_exp(−ΔH/RT)_per_s": 19.4}}}, "species": [{"species": "RhCl(cod)", "name": "chloro(1,5-cyclooctadiene)rhodium", "formula": "C8H12ClRh", "spin": "singlet", "spins_tried": ["singlet", "triplet"], "starts_relaxed": {"by the learned potential": 46, "by DFT, until clearly higher": 2}, "in_PBE0-D3(BJ)": {"bonds_to_the_centre": [{"ligand": "Cl", "count": 1, "distances_Å": {"Rh–Cl": 2.269}, "bond_order": 0.54, "relaxed_force_constant_N_per_m": 190, "ligand's_intrinsic_charge_e": -0.56}, {"ligand": "cod", "count": 1, "binds": "by 4 of its 4 possible donor atoms", "distances_Å": {"Rh–C": [2.048, 2.052, 2.092, 2.118]}, "sum_of_those_bonds'_orders": 2.27, "ligand's_intrinsic_charge_e": -0.03}], "angles_degrees": {"Cl–Rh–cod": [142]}, "centre's_charge_e": {"intrinsic": 0.58, "Bader": 0.53}, "dipole_moment_D": 5.31, "highest_filled_level_eV": -6.53, "orbital_gap_eV": 4.46, "zero_point_energy_kJ_per_mol": 484.4, "entropy_at_298_K_J_per_mol_K": 411, "strongest_harmonic_infrared_bands_[cm⁻¹,km/mol]": [[314, 27], [3026, 67], [3072, 60], [3112, 39], [3134, 22]], "atoms_Å": "Rh 0.000 0.000 0.000; Cl 1.674 -0.819 1.295; C 0.006 2.920 -0.471; C -1.371 2.520 -1.006; C -1.698 1.087 -0.649; C -1.459 0.003 -1.500; C -0.806 0.089 -2.856; C 0.482 0.914 -2.824; C 1.165 0.825 -1.475; C 0.960 1.759 -0.425; H 0.436 3.741 -1.058; H -0.098 3.298 0.548; H -2.132 3.182 -0.591; H -1.419 2.647 -2.089; H -2.453 0.953 0.123; H -2.057 -0.894 -1.337; H -0.569 -0.929 -3.171; H -1.506 0.485 -3.601; H 0.281 1.961 -3.060; H 1.165 0.555 -3.596; H 2.110 0.290 -1.458; H 1.771 1.861 0.291"}}, {"species": "RhCl", "name": "rhodium monochloride", "formula": "ClRh", "spin": "triplet", "⟨S²⟩_in_ωB97M-V": 2.003, "spins_tried": ["singlet", "triplet", "quintet"], "electronic_energies_of_other_low_spins_over_this_one_kJ_per_mol": {"broken-symmetry singlet (a mixture of spins, with ⟨S²⟩ = 0.87 in ωB97M-V)": {"ωB97M-V": 24.2, "PBE0-D3(BJ)": 27.8, "r²SCAN-D4": 34.1, "ωB97M(2)": 26.7}}, "starts_relaxed": {"by the learned potential": 26, "by DFT, until clearly higher": 3}, "in_PBE0-D3(BJ)": {"bonds_to_the_centre": [{"ligand": "Cl", "count": 1, "distances_Å": {"Rh–Cl": 2.256}, "bond_order": 0.77, "relaxed_force_constant_N_per_m": 198, "ligand's_intrinsic_charge_e": -0.54}], "centre's_charge_e": {"intrinsic": 0.54, "Bader": 0.55}, "centre's_intrinsic_spin_population": 1.95, "dipole_moment_D": 5.04, "highest_filled_level_eV": -6.71, "orbital_gap_eV": 3.44, "zero_point_energy_kJ_per_mol": 2.1, "entropy_at_298_K_J_per_mol_K": 251, "strongest_harmonic_infrared_bands_[cm⁻¹,km/mol]": [[357, 28]], "atoms_Å": "Rh 0.000 0.000 0.000; Cl -1.455 -1.670 -0.430"}}, {"species": "cod", "name": "1,5-cyclooctadiene", "formula": "C8H12", "smiles": "C1=C\\CC/C=C\\CC/1", "spin": "singlet"}], "notes_on_the_results": {"doubts": ["ωB97M-V's reaction energy is 63 kJ/mol below CCSD(T)'s 372 (both electronic), so the main value is unsure."]}, "run_times": ["search over shapes, conformers and spins, with the learned potential OrbMol-v2, 3 runs (2 to 22 atoms): 11 to 129 s each on 4 vCPUs (AMD EPYC, Intel Xeon).", "PBE0-D3(BJ) relaxations and vibrations, in the DFT code, 2 runs (20 to 22 atoms): 44 to 602 s each on 8 vCPUs (AMD EPYC).", "single points in four functionals, with PBE0's charges and bond orders, in the DFT code, 2 runs (20 to 22 atoms): 51 to 1,274 s each on 8 vCPUs (AMD EPYC, Intel Xeon).", "PBE0-D3(BJ) relaxations and vibrations, in the DFT code (2 atoms): 154 s on 4 vCPUs (AMD EPYC).", "single points in four functionals, with PBE0's charges and bond orders, in the DFT code, 2 runs (2 atoms): 97 to 103 s each on 4 vCPUs (AMD EPYC).", "PBE0 single points without and with spin–orbit coupling, in the DFT code, 2 runs (20 to 22 atoms): 7 to 33 s each on 8 vCPUs (AMD EPYC).", "CCSD(T) in a triple-zeta basis, and MP2 in a quadruple-zeta one, in the DFT code (22 atoms): 30 s on one H200.", "PBE0 single points without and with spin–orbit coupling, in the DFT code (2 atoms): 30 s on 4 vCPUs (AMD EPYC).", "CCSD(T) in a triple-zeta basis, and MP2 in a quadruple-zeta one, in the DFT code (2 atoms): 77 s on 4 vCPUs (AMD EPYC).", "CCSD(T) in a triple-zeta basis, and MP2 in a quadruple-zeta one, in the DFT code (20 atoms): 336 s on 16 vCPUs (AMD EPYC).", "PBE0-D3(BJ) single points of the two unrelaxed fragments, in the DFT code (2 atoms): 11 s on 8 vCPUs (AMD EPYC)."]}